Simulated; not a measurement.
{"formula": "Sr2ZnPN", "space_group": "P2_1/m", "property": "lattice thermal conductivity", "of": {"temperature_K": 600}, "method": {"name": "the phonons' Boltzmann equation with three-phonon, four-phonon and isotope scattering, and wave-like tunnelling between branches, on forces from r²SCAN", "program": "The DFT code, phono3py 4.13 and FourPhonon 1.3, with our own scripts for the force constants", "known_error": "In our test of r²SCAN near 300 K on 44 crystals that are bonded in three dimensions, it lay typically 13% above single crystals' measured values and 50% above polycrystals', and one in ten was off by a factor of 2."}, "notes": ["The crystal is taken as perfectly ordered, and any mixing of its elements on one kind of site, as in a solid solution, would usually lower the conductivity, and greatly if their masses differ widely.", "The conductivity is a mean over directions, for the perfect lattice as it is at 0 K, whether or not that survives to this temperature.", "The force constants were fitted to the forces in 142 randomly displaced supercells, with Born charges found by perturbation theory with r²SCAN.", "The strongest bonds set the cubic forces' share, which says little of a loosely held atom.", "The carriers' medians are weighted by the heat that each mode carries, and that of the free path needn't be the product of the other two. These medians follow whichever modes still carry the heat, so more scattering can raise them.", "Branches are counted from the lowest at each wavevector.", "The phonons' mesh has 945 wavevectors, and a listed mode's share of the heat is that of all its equivalent wavevectors together. The modes nearest Γ also stand for the longer waves that the mesh misses, so their shares, and those of the lowest frequencies, depend on the mesh.", "Tunnelling between branches is in the conductivity, and is left out of the shares of the heat and of the medians.", "An element's sites are numbered in the order in which the structure lists them.", "Wavevectors q are in the reciprocal axes of the conventional cell.", "The remaining notes are on the crystal's structure and ground state.", "The gap in r²SCAN is typically 20 to 30% too narrow, by our tests."], "structure": {"cell": {"a": 6.794, "b": 3.947, "c": 8.505, "beta": 108}, "sites": [["Sr", "2e", 0.1826, 0.25, 0.3794], ["Sr", "2e", 0.2042, 0.25, 0.966], ["Zn", "2e", 0.5281, 0.25, 0.7475], ["P", "2e", 0.6753, 0.25, 0.3003], ["N", "2e", 0.824, 0.25, 0.8264]], "relaxed_in": "r²SCAN", "starting_structure": "a calculated one from the Alexandria database"}, "values": {"conductivity_W_per_m_K": 2.2, "conductivity_by_axis_W_per_m_K": {"a": 1.9, "b": 2.9, "c": 1.6}, "principal_conductivities_W_per_m_K": [1.5, 2.1, 2.9], "isotopically_pure_conductivity_W_per_m_K": 2.2, "conductivity_in_100_nm_grains_W_per_m_K": 1.7, "conductivity_by_axis_within_one_100_nm_grain_W_per_m_K": {"a": 1.4, "b": 2.4, "c": 1.3}, "frequency_below_which_heat_is_carried_in_100_nm_grains_cm-1": {"50%": 67, "90%": 152}, "percent_of_heat_by_the_lowest_three_branches_in_100_nm_grains": 59, "lattice_thermal_diffusivity_mm2_per_s": 1.2, "isochoric_heat_capacity_MJ_per_m3_K": 1.86, "heat_carriers": {"median_free_path_nm": 15, "median_speed_km_per_s": 2.5, "median_lifetime_ps": 5.2, "percent_of_heat_capacity_that_carries_half_the_heat": 1.2}, "frequency_below_which_heat_is_carried_cm-1": {"50%": 55, "90%": 139}, "percent_of_heat_by_frequency_cm-1": {"0 to 50": 46, "50 to 100": 32, "100 to 150": 14, "150 to 200": 3, "200 to 250": 0, "250 to 300": 1, "over 300": 4}, "percent_of_heat_by_branch": {"1": 19, "2": 25, "3": 23, "4": 6, "5": 4, "6": 3, "7 to 30": 19}, "modes_that_carry_the_most_heat": [{"branch": 3, "at": "q = (0, 1/15, 0)", "equivalent_wavevectors": 2, "frequency_cm-1": 33, "speed_km_per_s": 5.6, "lifetime_ps": 24, "percent_of_heat": 2.9}, {"branch": 2, "at": "q = (0, 1/15, 1/7)", "equivalent_wavevectors": 4, "frequency_cm-1": 25, "speed_km_per_s": 3.1, "lifetime_ps": 37, "percent_of_heat": 2.2}, {"branch": 3, "at": "q = (1/9, 1/15, 0)", "equivalent_wavevectors": 4, "frequency_cm-1": 42, "speed_km_per_s": 5.1, "lifetime_ps": 12, "percent_of_heat": 1.9}, {"branch": 1, "at": "q = (1/9, 0, 0)", "equivalent_wavevectors": 2, "frequency_cm-1": 16, "speed_km_per_s": 2.8, "lifetime_ps": 65, "percent_of_heat": 1.8}, {"branch": 3, "at": "q = (0, 0, 1/7)", "equivalent_wavevectors": 2, "frequency_cm-1": 27, "speed_km_per_s": 4.7, "lifetime_ps": 22, "percent_of_heat": 1.8}, {"branch": 2, "at": "q = (1/9, 1/15, −1/7)", "equivalent_wavevectors": 4, "frequency_cm-1": 26, "speed_km_per_s": 2.9, "lifetime_ps": 33, "percent_of_heat": 1.7}, {"branch": 2, "at": "q = (1/9, 0, 0)", "equivalent_wavevectors": 2, "frequency_cm-1": 17, "speed_km_per_s": 2.9, "lifetime_ps": 51, "percent_of_heat": 1.6}, {"branch": 3, "at": "q = (1/9, 0, −1/7)", "equivalent_wavevectors": 2, "frequency_cm-1": 31, "speed_km_per_s": 4.5, "lifetime_ps": 20, "percent_of_heat": 1.5}], "heat_capacity_weighted_anharmonic_linewidth_percent_of_frequency": 3.8, "cubic_forces_at_classical_thermal_displacements_percent_of_harmonic": 27, "four_phonon_percent_of_heat_carrying_phonons_scattering": 12, "tunnelling_percent_of_conductivity": 9}, "ground_state": {"method": "r²SCAN", "program": "dft", "energy_above_hull_meV_per_atom": 0, "magnetic_order": "none"}, "notes_on_the_results": {"notes": ["The direction of the lowest principal value lies 25° from c.", "The conductivity would be 14% higher without four-phonon scattering, and 1% lower in the relaxation-time approximation.", "Our own correction for the longest sound waves, which phono3py's mesh samples poorly, gives 11% of the conductivity.", "The grains' walls are taken to scatter every phonon. The conductivity in grains includes 0.20 W/(m K) of tunnelling, which was calculated again with the walls' scattering added to the modes' widths. The values by axis within one grain include tunnelling.", "Tunnelling isn't calculated again for the mean values without four-phonon scattering and with one isotope of each element, but is held at 0.20 W/(m K).", "By the fitted force constants, the lowest optical mode at Γ is 73 cm⁻¹, with 63% of its kinetic energy on Sr (48% on Sr1 and 15% on Sr2) and 33% on Zn; and the lowest mode of the waves that double the cell, at q = (0, 0, 1/2), is 46 cm⁻¹, moving the atoms mostly along a, with 57% of its kinetic energy on Sr (42% on Sr2 and 15% on Sr1) and 28% on Zn. A mode can be low because its atoms are heavy, so these shares needn't show which atom is held most loosely.", "A separate calculation of its harmonic spectrum, by frozen waves, found no imaginary mode at its own wavevectors."]}, "run_times": {"this_property": ["Drawing of randomly displaced supercells: 1 s on 4 vCPUs (AMD EPYC).", "r²SCAN single point, 108 runs: from 7 s (40 atoms, 10 k-points) to 33 s (50 atoms, 24 k-points) on 16 vCPUs (AMD EPYC), summing to 21 min.", "r²SCAN single point, 38 runs: from 19 s (30 atoms, 10 k-points) to 27 s (30 atoms, 12 k-points) on 4 vCPUs (AMD EPYC), summing to 15 min.", "r²SCAN DFPT permittivity and Born charges with their ground state (10 atoms, 72 k-points, 360-point k-mesh for the density and further k-points of its own for the field's response): 76 s on 16 vCPUs (AMD EPYC).", "phono3py and FourPhonon, phonon Boltzmann transport with three-phonon scattering and randomly sampled four-phonon processes, after a fit of force constants to given forces (10 atoms, 945 three-phonon q-points): 7.5 min on 16 vCPUs (AMD EPYC).", "Together these used 9.0 vCPU-hours."]}}